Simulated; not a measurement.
{"property": "XPS core-level shifts at a defect", "host": "zinc-blende InP", "formula": "InP", "space_group": "F-43m", "defect": "Mg on a site of In next to an interstitial H", "symbol": "Mg_In–H_i(0)", "charge": 0, "series": ["Core-level shifts of Mg in zinc-blende InP", "Core-level shifts of the host's atoms around a guest on a site of In next to an interstitial H in zinc-blende InP"], "method": "Every value is calculated by DFT, and not measured, in the plane-wave PAW program VASP 6.6.1. The cell has 216 sites, on a lattice from r²SCAN in our DFT code, with one mean-value k-point, a cutoff of 320 eV and the PAW files H, In, Mg_GW and P_GW. The start is the lowest state of this charge in an earlier search of many sites, shapes and spins, in r²SCAN and HSE06. Its relaxation is in the meta-GGA r²SCAN, as a closed shell. That state's bonds, charges and core levels are used to choose at most three atoms, within 5.5 Å of the defect. On that structure, r²SCAN, the screened hybrid HSE06 and the GGA PBEsol give each one's binding energy as the difference of two total energies (ΔSCF), without and with a whole core hole. Its electron leaves the cell, the valence electrons relax, and the atoms and the other core electrons are held. The hole has no spin, and there is no spin–orbit coupling. Such an energy holds a constant of the PAW file, so only its shift is given, from a reference in the same supercell. Our own code aligns each cell with the perfect one by its far atoms' core levels, and takes out the potential of a charged defect's images, as Kumagai and Oba's point charges (Phys. Rev. B 89, 195205) in the crystal's calculated static permittivity. Bader charges are from critic2, with the smooth valence density summed in the whole density's basins, so they can differ from all-electron ones. The warm-ups start from neutral atoms' density, which in a charged cell draws a harmless warning from VASP's mixer (BRMIX).", "definitions": "A positive shift is to a higher binding energy. It's that between two peaks of one sample, with one Fermi level, in the limit of few defects. A defect that moves the Fermi level also moves all the peaks together, which isn't counted. A charged defect's own potential is counted, with no screening by free carriers or by a nearby defect of the other sign. The initial-state part is from the Kohn–Sham core level in the ground state, and the screening part is the rest, which is negative where the electrons screen the hole better than at the reference. The final state is the one that an SCF with a closed shell reached, and there are no satellites, widths or intensities. Few atoms lie beside a dilute defect, so a shift doesn't show that its peak could be seen. A small v is a vacancy.", "lab_check": "This method missed its lab check, whose mark was a mean miss of 25%. On 36 shifts of a host's atom with one or two known bonds changed, r²SCAN's mean miss was 0.63 eV, or 56% of the measured shifts' mean size (59% in HSE06 and 52% in PBEsol). Of the 34 that were measured at 0.3 eV or more, it gave 33 the right sign and 1 almost no shift, but it gave the smaller shift of Si–H in silicon the wrong sign. All are lines of O, C, Si, Ge or As, so no metal's line was checked, and none was measured at a lone defect in a bulk crystal. They are of the same bond at a surface, at an interface or in a film, where its strain, screening and charge differ. Our shift was too large in 13 of the 14 where our defect was charged (mostly O–H), and too small in 15 of the 22 where it was neutral. On 6 shifts between two forms of a guest, mostly in heavily doped or implanted samples, r²SCAN's mean miss was 2.55 eV (89%), with every sign right. Most of that miss is from two shifts in SiO₂ between forms of opposite charge, which it made about 2.5 times too large.", "known_error": "In our tests in r²SCAN, a cell about twice as large moved 35 shifts at 16 charged defects by a mean 0.02 eV (1.5% of their mean size) and at most 0.08, and 12 shifts at 6 neutral ones by a mean 0.04 eV (6%) and at most 0.15, at a deep defect in silicon. A cutoff of 600 eV with harder PAW files for the light elements moved 20 shifts by a mean 0.01 eV (0.7%). Like atoms' core levels in the perfect cells differ by up to 0.04 eV, and mostly by under 0.01, so a shift of under 0.1 eV means little. Searching 61 defects again, with three times the random moves, found a lower state at 7 of their 183 stable charges (4%).", "notes": ["H has no core level.", "With one k-point, atoms that should be alike beside a deep defect in silicon can differ in their places and shifts, and the most shifted of them is the one given. This host's narrow gap probably gives it the same error.", "In our test on one pair of gas molecules, the frozen core of this PAW file for Mg made the Mg 2p shift 13% larger than all-electron ΔSCF's in PySCF.", "In our tests on a few gas molecules, the frozen core of this PAW file for P made P 2p shifts about 8% larger than all-electron ΔSCF's in PySCF."], "lines": [{"line": "Mg 2p", "atom": "Mg2", "which": "the defect's own Mg", "neighbours_in_r²SCAN": "1 H at 2.06 Å and 3 P at 2.44 to 2.45 Å", "Bader_charge_in_r²SCAN_e": 1.53, "against": "the line of Mg_In(-1) in the same crystal", "shift_eV": {"r²SCAN": 0.83, "HSE06": 0.86, "PBEsol": 0.77}, "agreement_between_methods": "The three methods agree on the sign. They span 0.09 eV, or 11% of their mean size.", "parts_in_r²SCAN_eV": {"initial_state": 0.81, "screening": 0.02}, "alignment_and_images_included_in_r²SCAN_eV": 0.18, "reference_sites_in_r²SCAN": [{"neighbours": "4 P at 2.51 Å", "Bader_charge_e": 1.55}]}, {"line": "P 2p", "atom": "P3", "which": "a P that is bonded to H, and is on or near a site of its own, 1.4 Å from the nearest part of the defect", "neighbours_in_r²SCAN": "1 H at 1.41 Å and 3 In at 2.58 Å", "Bader_charge_in_r²SCAN_e": -0.08, "against": "the line of P in the perfect crystal", "shift_eV": {"r²SCAN": 0.83, "HSE06": 0.81, "PBEsol": 0.69}, "agreement_between_methods": "The three methods agree on the sign. They span 0.14 eV, or 18% of their mean size.", "parts_in_r²SCAN_eV": {"initial_state": 0.54, "screening": 0.29}, "alignment_and_images_included_in_r²SCAN_eV": -0.01, "reference_sites_in_r²SCAN": [{"neighbours": "4 In at 2.56 Å", "Bader_charge_e": -0.82}]}, {"line": "P 2p", "atom": "P6", "which": "of the P at and around the defect, the one with the largest negative initial-state shift, which is on or near a site of its own, 2.4 Å from the nearest part of the defect", "neighbours_in_r²SCAN": "1 Mg at 2.45 Å and 3 In at 2.54 to 2.55 Å", "Bader_charge_in_r²SCAN_e": -1.11, "against": "the line of P in the perfect crystal", "shift_eV": {"r²SCAN": -0.29, "HSE06": -0.31, "PBEsol": -0.28}, "agreement_between_methods": "The three methods agree on the sign. They span 0.03 eV, or 10% of their mean size.", "parts_in_r²SCAN_eV": {"initial_state": -0.4, "screening": 0.11}, "alignment_and_images_included_in_r²SCAN_eV": -0.01, "reference_sites_in_r²SCAN": [{"neighbours": "4 In at 2.56 Å", "Bader_charge_e": -0.82}]}], "structure_in_r²SCAN": {"shape": "One H lies between the sites, with 1 P at 1.41 Å. One Mg lies 0.57 Å from a 4-fold site of In, with 1 H at 2.06 Å and 3 P at 2.44 to 2.45 Å. Those two atoms are 2.06 Å apart.", "largest_force_eV_per_Å": 0.03, "triplet_above_the_closed_shell_at_this_structure_and_k_point_eV": 1.71, "nearest_and_most_shifted_atoms": {"columns": "atom, x, y and z (Å from the defect's middle), Bader charge (e), and initial-state shift (eV; In 3d, Mg 2p and P 2p) from its own site in the perfect crystal, or for one of the defect's own atoms from its reference. The initial-state shifts of In are rough here, with the d shell frozen, which has moved them by up to 0.6 eV, or more than their size", "rows": ["H1 0.591 0.598 0.591 -0.58 –", "Mg2 -0.591 -0.598 -0.591 +1.53 +0.81", "P3 1.410 1.405 1.410 -0.08 +0.54", "P4 -1.749 -1.755 1.224 -1.10 -0.39", "P5 1.224 -1.754 -1.749 -1.10 -0.39", "P6 -1.750 1.217 -1.750 -1.11 -0.40", "In7 -0.323 2.759 2.763 +0.82 +0.09", "In8 2.763 2.759 -0.323 +0.82 +0.09", "In9 2.762 -0.331 2.762 +0.82 +0.10", "In10 -0.231 -3.236 -3.231 +0.81 -0.05", "In11 -3.231 -3.237 -0.232 +0.81 -0.05", "In12 -3.234 -0.235 -3.234 +0.81 -0.05", "In13 -3.229 -0.288 2.672 +0.83 -0.03", "In14 -3.230 2.665 -0.283 +0.83 -0.03", "In15 2.673 -0.288 -3.229 +0.83 -0.03", "In16 -0.283 2.665 -3.231 +0.83 -0.03"]}, "references": {"Mg_In(-1)": "One Mg lies on a 4-fold site of In, with 4 P at 2.51 Å."}, "primitive_cell_Å": ["2.9534 -2.9534 0.0000", "-2.9534 0.0000 -2.9533", "2.9534 2.9534 0.0000"], "supercell_matrix": [[-3, -6, -3], [-3, 0, 3], [-3, 0, -3]], "nearest_image_Å": 17.7}, "run_times": ["r²SCAN relaxation in VASP, with core levels and a triplet's single point, 2 runs (216 to 217 atoms): 1,102 to 1,420 s each on 16 vCPUs (AMD EPYC, Intel Xeon).", "r²SCAN relaxation of the perfect cell in VASP, with core levels (216 atoms): 286 s on 16 vCPUs (Intel Xeon).", "r²SCAN single point in VASP, and its Bader charges in critic2, 3 runs (216 to 217 atoms): 356 to 446 s each on 16 vCPUs (AMD EPYC, Intel Xeon).", "r²SCAN single points without a core hole and with each, in VASP, from a semilocal warm-up, 3 runs (216 to 217 atoms): 763 to 1,086 s each on 16 vCPUs (AMD EPYC, Intel Xeon).", "HSE06 single point without a core hole, in VASP, from a semilocal warm-up, 3 runs (216 to 217 atoms): 1,389 to 2,926 s each on 16 vCPUs (AMD EPYC, Intel Xeon).", "HSE06 single point with a core hole, in VASP, from a semilocal warm-up, 5 runs (216 to 217 atoms): 1,617 to 2,738 s each on 16 vCPUs (AMD EPYC, Intel Xeon).", "PBEsol single points without a core hole and with each, in VASP, from a semilocal warm-up, 3 runs (216 to 217 atoms): 291 to 1,119 s each on 16 vCPUs (AMD EPYC).", "PBEsol single point without a core hole, in VASP, from a semilocal warm-up (216 atoms): 126 s on 16 vCPUs (Intel Xeon)."]}